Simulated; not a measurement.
{"formula": "LiMgPtAl", "space_group": "F-43m", "property": "Bader charges", "method": {"name": "r²SCAN, with Bader's analysis of the density", "program": "our DFT code", "known_error": "In our tests on over 100 crystals, our DFT code's and VASP's mean charges of an element differed by 0.01 e in the median, and by about 0.3 e at most, in perchlorates, where our DFT code's match a calculation with all the electrons."}, "notes": ["A Bader charge is not an oxidation state: in a salt it's usually smaller, and in an alloy it also counts how the atoms share the space.", "Our own script averages the atoms' charges, and gives any maximum of the density on a bond between two like atoms of a non-metal or metalloid to those atoms.", "Electrons between the atoms, as in an electride, count as an atom's unless the density has a maximum there.", "The values leave out spin–orbit coupling."], "structure": {"cell": {"a": 6.198}, "sites": [["Li", "4a", 0, 0, 0], ["Mg", "4c", 0.25, 0.25, 0.25], ["Pt", "4b", 0.5, 0.5, 0.5], ["Al", "4d", 0.75, 0.75, 0.75]], "relaxed_in": "r²SCAN", "starting_structure": "a calculated one from the Open Quantum Materials Database"}, "values": {"mean_charges_e": {"Li": 0.84, "Mg": 1.57, "Pt": -3.72, "Al": 1.32}, "mean_basin_volumes_Å3": {"Li": 3.3, "Mg": 5.7, "Pt": 39.5, "Al": 10.9}}, "ground_state": {"method": "r²SCAN", "program": "our DFT code", "energy_above_hull_meV_per_atom": 0, "magnetic_order": "none"}, "run_times": {"this_property": ["Our DFT code, r²SCAN single point with Bader charges (4 atoms, 15×15×15 k-mesh): 9 s on 4 vCPUs (Intel Xeon)."]}}